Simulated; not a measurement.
{"formula": "ZrRhPtGa", "space_group": "I-4m2", "property": "electric field gradients and quadrupole couplings", "method": {"name": "r²SCAN", "program": "dft", "known_error": "These runs use's own PAW data, which differ from the ground state's."}, "notes": ["The gradients are for atoms at rest. Vzz is the tensor's principal value of largest size. A coupling is the size of eQVzz/h, for the isotope's tabulated quadrupole moment Q (Stone, IAEA, INDC(NDS)-0833, 2021).", "Spin–orbit coupling is left out, which can move the gradients at and beside Pt. In our tests it moved some heavy elements' by next to nothing, and Bi's in Bi₂Se₃ by over half.", "We haven't compared a gradient at Pt with measurement, so the known error doesn't cover it."], "caution": "Some of these results are doubtful; see the notes after them.", "values": {"sites": {"Zr": {"Vzz_1e21_V_per_m2": -2.03, "asymmetry": 0.0, "isotope": "91Zr", "quadrupole_coupling_size_MHz": 8.64, "highest_NQR_line_MHz": 2.59}, "Rh": {"Vzz_1e21_V_per_m2": -4.27, "asymmetry": 0.0}, "Pt": {"Vzz_1e21_V_per_m2": -3.74, "asymmetry": 0.0, "Vzz_axis": "along c"}, "Ga": {"Vzz_1e21_V_per_m2": 2.6, "asymmetry": 0.0, "isotope": "69Ga", "quadrupole_coupling_size_MHz": 10.7, "highest_NQR_line_MHz": 5.37}}}, "structure": {"cell": {"a": 4.094, "c": 7.607}, "sites": [["Zr", "2a", 0, 0, 0], ["Rh", "2c", 0, 0.5, 0.25], ["Pt", "2d", 0, 0.5, 0.75], ["Ga", "2b", 0, 0, 0.5]], "relaxed_in": "r²SCAN", "starting_structure": "a calculated one from the Alexandria database"}, "ground_state": {"method": "r²SCAN", "program": "dft", "energy_above_hull_meV_per_atom": 61, "magnetic_order": "none"}, "notes_on_the_results": {"notes": ["By Löwdin's projections in the DFT code, Pt's d orbitals hold 8.90 electrons, and dxy + dx²−y² − (dxz + dyz)/2 − dz² is −0.05, with z along the axis of Vzz. These counts move charge from anions to cations, so they compare only between sites with like neighbours, and to about 0.03 electron. A positive imbalance makes Vzz more positive, but uneven p orbitals, which aren't counted, often outweigh it.", "The gradient at Pt is what is left of large parts that cancel.", "At Zr, Rh and Ga, a coarser mesh of k-points may change the gradient by up to a quarter, or by 0.04 × 10²¹ V/m² where it is small."]}, "run_times": {"this_property": ["r²SCAN single point with electric field gradients (4 atoms, 16,000 k-points): 84 s on 4 vCPUs (Intel Xeon).", "r²SCAN single point with electric field gradients on a coarser k-mesh as a check (4 atoms, 6,400 k-points): 37 s on 4 vCPUs (Intel Xeon).", "r²SCAN single point (4 atoms, 3,456 k-points): 29 s on 4 vCPUs (AMD EPYC).", "Together these used 10 vCPU-minutes."]}}